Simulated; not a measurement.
{"property": "capture of carriers at a defect's level", "host": "α-quartz SiO₂", "formula": "SiO2", "space_group": "P3_221", "defect": "Hf on a site of Si next to an interstitial O", "symbol": "Hf_Si–O_i", "level": "(-1/-2)", "method": "Every value is calculated by DFT, and not measured, in our plane-wave PAW DFT code. Each is under its method's name: the screened hybrid HSE06; DD-r²SCAN, which is r²SCAN with a share of 1/ε∞ = 0.417 of unscreened exact exchange; the middle-range hybrid HISS; or plain r²SCAN, whose gap is too narrow. The cell has 144 sites, on r²SCAN's lattice, with one mean-value k-point and smooth cutoffs centred on 510 eV (HSE06 and HISS) and 540 eV (DD-r²SCAN and r²SCAN). Each charge's start came from a search of many sites, shapes and spins in r²SCAN and HSE06, on an earlier build. HSE06 relaxed those starts. To find two states that a downhill path joins, one charge's structure is then given the other charge and relaxed. Each method relaxed both states at those spins, and followed each along the line through the minima, with closed shells kept unpolarised. Lower electronic states were searched for at both minima's structures, and not at the other points. The points take a looser SCF tolerance than the default, which moved a test's energy by under 0.2 meV. Where the carrier leaves its orbital on the defect, the difference of the two curves is extended as a straight line. Levels have Kumagai and Oba's correction (Phys. Rev. B 89, 195205), and count from that method's own band edges. The ions beyond the cell are added, as a second vibration that a point charge displaces, to the relaxation energies, Huang–Rhys factors, light, barriers and cross-sections. Cross-sections follow Alkauskas, Yan and Van de Walle (Phys. Rev. B 90, 075202), on each method's anharmonic curves. All take HSE06's electron–phonon coupling with the bands within 26 meV of the edge, uncorrected for the cell's charge, and a point charge's Sommerfeld factor at HSE06's harmonic mean mass. That analysis is by our own code. There is no spin–orbit coupling, dispersion term, vibrational entropy or narrowing of the gap by vibrations.", "lab_check": {"result": "This kind missed most of the marks that were set before it was compared with measurements. Only its levels passed. The figures are HSE06's, mostly for Si, Ge and GaN, and no gate oxide or silicon nitride was checked.", "levels": "Passed in HSE06 and DD-r²SCAN, and missed in the other two. 55 of 57 were found, and missed by 0.13 eV on average (10% of the gap), and by up to 0.67. DD-r²SCAN's missed by 0.13, HISS's by 0.18 and r²SCAN's by 0.28. Differences within a host missed by 0.14 eV, which is 90% of their mean size, though those over 0.2 eV had the right sign in 93% of pairs. The only three in oxides (Ga₂O₃ and ZnO) were all about 0.4 eV too shallow (34 to 71% of their depth). HSE06's gaps of GaN and AlN are 8% too narrow, and the other hybrids' 5 to 16% too wide. Oxides' gaps may be further off.", "relaxation_energies": "Missed. 20 were too large by 0.17 eV on average (53% of the measured mean), as an offset and not a factor, and the other hybrids' were larger still. In GaN about 0.07 eV of that comes from how the measured ones are defined. Changes within a host were good to 28%, and those over 0.1 eV had the right sign in 96% of pairs. Ten phonon energies were 37% too low, largely as they leave out the ions beyond the cell.", "light": "Missed. All 16 energies were too low, by 0.45 eV on average (17%; DD-r²SCAN's missed by 12% and HISS's by 11%) and by up to 1.3 in ZnO, though changes over 0.2 eV within a host all had the right sign. Ten widths in GaN were within 11% on average, but their order was unreliable.", "cross_sections": "Missed badly. 30 of 44 got a value. The 16 that release under three times their relaxation energy were off by a median factor of 10, and by up to 10⁵. The other 14 were off by a median factor of about 6,000, and by up to 10¹⁰ or more, nearly all too low, as were all 7 at attractive centres.", "barriers": "Missed. The cross-sections' own had a value for only 11, which missed by 0.02 eV on average, or as much as their size. Of the 16 classical barriers on the curves, 8 were under 0.1 eV, and the rest were 0.12 to 2.3 eV. So a high barrier or a small cross-section here doesn't show that the real capture is slow."}, "known_error": "A random sample, of 69 levels of 25 defects, was repeated in HSE06 in a cell about twice as large, at one k-point. In gaps over 2 eV the levels moved by 0.3% of the gap on average, the relaxation energies by 1.5% of their mean and the barriers by 5% of theirs. In narrower gaps those were 1.3%, 7% and 27%, the last mostly in a few cases. Cross-sections typically moved under twofold, but at worst by over 10⁵ (in Ge). By the later, fuller set of those repeats, about one in nine distances between the minima, and one in seven Huang–Rhys factors, moved by 10% or more. Searching 26 crossings in all coordinates changed their barriers by about 20% of their mean, and lowered 5 by over 0.1 eV. In a small cell, VASP's HSE06 repeated 172 sums of the two relaxation energies to 0.3% of their mean in the wider gaps, and to 0.5% in the narrower. In one more it ended in another electronic state, and was 55% higher. A barrier that rests on an extended curve is rough. Searching 61 defects again, with three times the random moves, found a lower state at 7 of their 183 stable charges (4%).", "definitions": "Q is the mass-weighted distance along the straight line from the higher charge's minimum (x = 0) to the lower's (x = 1). A charge's relaxation energy is its energy at the other's structure above its own minimum. Its phonon energy is from the cell's curvature along Q about that minimum, and its Huang–Rhys factor counts the phonons in its relaxation. A barrier on the curves is the least classical energy at which the two states meet, with the carrier at its band's edge. Tunnelling or a crossing off the line can make a real activation energy far lower, and a repulsive centre's field adds to it. Marcus's is (released − λ)²/4λ, for the mean relaxation energy λ, where the two are within twofold. A capture is inverted if it releases more than the final charge's relaxation energy. Light's energies are vertical ones, between the level and that band's edge. They're given where they lie in the gap and both charges keep the carrier on the defect, and don't show that it glows. A width is at half height, for a Gaussian. It takes one vibration along the line for all those in the cell, and so is narrower than they would give wherever soft and stiff ones both take part. A cross-section is for direct capture by many phonons alone, into one final structure, and is the coefficient over √(3kT/m), with the density-of-states mass. It leaves out capture through excited or hydrogen-like states, other vibrations, Auger capture and light, so a real one can be far larger. The carrier is taken to be in its band, though many oxides trap holes by themselves. A host's atom between the sites, with an empty site beside it, has sometimes just swung aside by about 1 Å, with its bonds whole. A small v is a vacancy.", "notes_with_values_in_HSE06_unless_they_name_another_method": ["Some of these results are doubtful; see the notes after them."], "band_gap_eV": {"HSE06": 7.82, "DD-r²SCAN": 10.58, "HISS": 8.97, "r²SCAN": 6.61}, "level_above_valence_band_eV": {"HSE06": 4.14, "DD-r²SCAN": 6.05, "HISS": 4.86, "r²SCAN": 3.35}, "distance_between_the_minima_u½Å": {"HSE06": 7.02, "DD-r²SCAN": 7.77, "HISS": 7.79, "r²SCAN": 6.42}, "longest_move_of_an_atom_Å": {"HSE06": 0.86, "DD-r²SCAN": 0.98, "HISS": 0.98, "r²SCAN": 0.75}, "part_of_each_relaxation_energy_from_ions_beyond_the_cell_eV": 0.33, "states": [{"charge": -1, "net_spin_μB": 1, "structure_in_HSE06": "One Hf lies 0.32 Å from a 4-fold site of Si, with 5 O at 1.94 to 2.16 Å. One O lies between the sites, with 1 Si at 1.83 Å, 1 Hf at 2.16 Å and 2 O at 2.18 to 2.37 Å. Those two atoms are 2.16 Å apart.", "relaxation_energy_eV": {"HSE06": 1.69, "DD-r²SCAN": 2.04, "HISS": 1.95, "r²SCAN": 1.47}, "phonon_energy_meV": {"HSE06": 19, "DD-r²SCAN": 20, "HISS": 20, "r²SCAN": 18}, "Huang_Rhys_factor": {"HSE06": 75.0, "DD-r²SCAN": 89.0, "HISS": 85.0, "r²SCAN": 65.0}}, {"charge": -2, "net_spin_μB": 0, "structure_in_HSE06": "One O lies between the sites, with 2 Si at 1.58 to 1.73 Å. One Hf lies 0.50 Å from a 4-fold site of Si, with 5 O at 1.95 to 2.07 Å. One O lies between the sites, with 1 Si at 1.69 Å and 1 Hf at 2.01 Å. A 2-fold site of O is empty, 1.08 Å from the O, 3.12 Å from the Hf and 1.30 Å from the O.", "relaxation_energy_eV": {"HSE06": 2.09, "DD-r²SCAN": 2.23, "HISS": 2.2, "r²SCAN": 1.94}, "phonon_energy_meV": {"HSE06": 25, "DD-r²SCAN": 25, "HISS": 25, "r²SCAN": 25}, "Huang_Rhys_factor": {"HSE06": 72.0, "DD-r²SCAN": 78.0, "HISS": 76.0, "r²SCAN": 67.0}}], "electron_capture": {"reaction": "Hf_Si–O_i(-1) + e⁻ → Hf_Si–O_i(-2)", "centre": "repulsive", "energy_released_eV": {"HSE06": 3.69, "DD-r²SCAN": 4.53, "HISS": 4.11, "r²SCAN": 3.26}, "Marcus's_barrier_eV": {"HSE06": 0.43, "DD-r²SCAN": 0.67, "HISS": 0.5, "r²SCAN": 0.36}, "emitted_light_eV": {"HSE06": 1.6, "DD-r²SCAN": 2.3, "HISS": 1.91, "r²SCAN": 1.32}, "its_width_at_0_K_eV": {"HSE06": 0.55, "DD-r²SCAN": 0.55, "HISS": 0.54, "r²SCAN": 0.56}, "absorbed_light_that_frees_the_carrier_eV": {"HSE06": 5.37, "DD-r²SCAN": 6.57, "HISS": 6.06, "r²SCAN": 4.73}, "doubts_on_the_cross_section": "A point charge overstates the repulsion of so heavy or weakly screened a carrier.", "direct_multiphonon_cross_section_at_300_K_cm²": {"HSE06": 2.7e-24, "DD-r²SCAN": "under 1e-24", "HISS": "under 1e-24", "r²SCAN": 8.5e-23}, "in_HSE06": {"coupling_eV_per_u½Å": 0.014, "coupling_taken_at": "Hf_Si–O_i(-2)", "Sommerfeld_factor_at_300_K": 3.5e-05, "coefficient_at_300_K_cm³_per_s": 4.5e-17, "cross_section_cm²": {"150 K": "under 1e-24", "450 K": 3.3e-23}, "its_activation_energy_near_300_K_eV": 0.16}}, "hole_capture": {"reaction": "Hf_Si–O_i(-2) + h⁺ → Hf_Si–O_i(-1)", "centre": "attractive", "energy_released_eV": {"HSE06": 4.14, "DD-r²SCAN": 6.05, "HISS": 4.86, "r²SCAN": 3.35}, "barrier_rests_on_an_extended_curve_in": "r²SCAN", "barrier_on_the_curves_eV": {"HSE06": "not found, as too few points count", "DD-r²SCAN": "over 2.5", "HISS": "over 2.5"}, "Marcus's_barrier_eV": {"HSE06": 0.67, "DD-r²SCAN": 1.79, "HISS": 0.94, "r²SCAN": 0.39}, "emitted_light_eV": {"HSE06": 2.45, "DD-r²SCAN": 4.01, "HISS": 2.91, "r²SCAN": 1.88}, "its_width_at_0_K_eV": {"HSE06": 0.55, "DD-r²SCAN": 0.57, "HISS": 0.56, "r²SCAN": 0.54}, "absorbed_light_that_frees_the_carrier_eV": {"HSE06": 6.23, "DD-r²SCAN": 8.28, "HISS": 7.06, "r²SCAN": 5.29}, "doubts_on_the_cross_section": "An attractive centre often captures much faster through its hydrogen-like states.", "direct_multiphonon_cross_section_at_300_K_cm²": {"DD-r²SCAN": "under 1e-24", "HISS": "under 1e-24", "r²SCAN": 4e-20}, "in_HSE06": {"coupling_eV_per_u½Å": 0.0064, "coupling_taken_at": "Hf_Si–O_i(-1)", "Sommerfeld_factor_at_300_K": 130.0}}, "agreement_between_methods": {"the_level_lies": {"in the gap's upper half": "HSE06, DD-r²SCAN, HISS and r²SCAN"}, "the_lower_barrier_on_the_curves_is": {"the electron's": "DD-r²SCAN, HISS and r²SCAN"}, "the_electron's_capture_is": {"inverted": "HSE06, DD-r²SCAN, HISS and r²SCAN"}, "the_hole's_capture_is": {"inverted": "HSE06, DD-r²SCAN, HISS and r²SCAN"}, "range_of_λ_among_the_hybrids_as_percent_of_its_mean": 12}, "atoms_in_HSE06": {"orbital_that_takes_the_carrier": "By Löwdin's projections at x = 0.5 and one k-point, which can make like atoms differ, it has 65% on O1 (mostly p), 14% on O6 (mostly p) and 12% on O4 (mostly p), and 0% on the half of the atoms that is furthest from the defect.", "columns": "atom | place at x = 0, in Å from the defect's middle | move to x = 1, in Å | moments at x = 0 and 1, in μB | Bader charges likewise", "nearest_atoms": ["Hf1 | 0.29 0.35 -0.98 | -0.07 -0.16 0.10 | 0.00 0.00 | 2.76 2.76", "O1 | -0.29 -0.35 0.98 | -0.17 -0.71 -0.45 | 0.76 0.00 | -0.93 -1.53", "Si1 | -0.42 -1.69 2.22 | -0.09 -0.02 -0.13 | 0.01 0.00 | 3.36 3.34", "O2 | -0.77 -0.98 -1.90 | -0.07 0.21 -0.33 | 0.00 0.00 | -1.52 -1.54", "O3 | -0.72 1.96 -0.60 | -0.01 -0.12 0.15 | 0.00 0.00 | -1.52 -1.53", "O4 | 1.89 -0.16 0.07 | 0.04 0.07 0.04 | 0.09 0.00 | -1.47 -1.53", "O5 | 1.36 1.04 -2.50 | 0.01 -0.03 0.11 | 0.00 0.00 | -1.54 -1.57", "O6 | -1.85 -1.81 1.40 | -0.38 0.03 0.51 | 0.10 0.00 | -1.61 -1.66", "O7 | 1.13 -2.13 1.80 | 0.08 0.12 0.17 | 0.01 0.00 | -1.66 -1.66", "O8 | -0.72 -3.12 3.09 | 0.07 -0.04 -0.06 | 0.00 0.00 | -1.66 -1.66"]}, "curves_in_HSE06": {"columns": "x | Q in u½Å | the cell's energy in eV above its own minimum, of Hf_Si–O_i(-1) | of Hf_Si–O_i(-2). Brackets mark a point that the curve leaves out, as one charge's electrons are changing their state there or before it, and a dash one that wasn't obtained.", "points": ["-0.88 | -6.20 | 2.624 | 5.881", "-0.68 | -4.79 | 1.429 | 4.427", "-0.48 | -3.37 | 0.639 | 3.343", "-0.28 | -1.96 | 0.192 | 2.549", "0.00 | 0.00 | 0.000 | 1.757", "0.12 | 0.88 | 0.029 | 1.463", "0.25 | 1.76 | 0.107 | 1.185", "0.38 | 2.63 | 0.223 | 0.913", "0.50 | 3.51 | 0.371 | 0.650", "0.62 | 4.39 | 0.550 | 0.405", "0.75 | 5.27 | 0.766 | 0.199", "0.88 | 6.15 | 1.030 | 0.054", "1.00 | 7.02 | 1.357 | 0.000", "1.20 | 8.46 | 2.070 | 0.180", "1.53 | 10.76 | (3.683) | 1.421", "1.70 | 11.94 | – | 2.616"]}, "host_crystal": {"primitive_cell_Å": ["4.9192 0.0000 0.0000", "-2.4596 4.2602 0.0000", "0.0000 0.0000 5.4160"], "supercell_matrix": [[-2, 1, 0], [-2, -3, 0], [2, 1, 2]], "nearest_image_Å": 13, "means_over_directions_in_r²SCAN": {"optical_permittivity": 2.4, "static_permittivity": 4.5, "mean_longitudinal_optical_phonon_meV": 124}, "masses_of_one_band_and_valley_in_HSE06": {"electron": {"density_of_states": 0.49, "harmonic_mean": 0.49}, "hole": {"density_of_states": 4.2, "harmonic_mean": 3.0}}}, "notes_on_the_results": {"notes_with_values_in_HSE06_unless_they_name_another_method": ["This Hf_Si–O_i(-1) lies 0.21 eV above the lowest that was found at that charge, and so is metastable. The level between the two charges' lowest states is at 4.35 eV from the valence band's edge.", "In HSE06, DD-r²SCAN, HISS and r²SCAN an atom moves by over 0.6 Å, so one straight vibration describes the change only roughly.", "In HISS the bound on the hole's barrier holds only on this straight line. Two parabolas with the mean relaxation energy would cross at under half that height, so a bent path may be far lower.", "A level that involves a strongly relaxed state can depend on the cell. "]}, "run_times": ["HSE06 relaxation and search for lower electronic states in our DFT code, 4 runs (145 atoms): 18 to 25 s each on one H100.", "HSE06 in our DFT code: both charges' relaxations, the points of both curves, and the searches for lower electronic states (145 atoms): 170 s on one H100.", "HSE06 relaxation of the perfect supercell, and band edges in the primitive cell, in our DFT code (144 atoms): 15 s on one H200.", "HSE06 electron–phonon couplings with the band edges in our DFT code (145 atoms): 116 s on one H100.", "DD-r²SCAN in our DFT code: both charges' relaxations, the points of both curves, and the searches for lower electronic states (145 atoms): 285 s on one H100.", "DD-r²SCAN relaxation of the perfect supercell, and band edges in the primitive cell, in our DFT code (144 atoms): 14 s on one H200.", "HISS in our DFT code: both charges' relaxations, the points of both curves, and the searches for lower electronic states (145 atoms): 232 s on one H100.", "HISS relaxation of the perfect supercell, and band edges in the primitive cell, in our DFT code (144 atoms): 24 s on one H200.", "r²SCAN in our DFT code: both charges' relaxations, the points of both curves, and the searches for lower electronic states (145 atoms): 714 s on 32 vCPUs (AMD EPYC 9755).", "r²SCAN relaxation of the perfect supercell, and band edges in the primitive cell, in our DFT code (144 atoms): 10 s on 32 vCPUs (AMD EPYC)."]}